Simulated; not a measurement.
{"formula": "TlPaBr6", "space_group": "C2/m", "property": "Bader charges", "method": {"name": "r²SCAN+rVV10, with Bader's analysis of the density", "program": "our DFT code", "known_error": "In our tests on over 100 crystals, our DFT code's and VASP's mean charges of an element differed by 0.01 e in the median, and by about 0.3 e at most, in perchlorates, where our DFT code's match a calculation with all the electrons."}, "notes": ["A Bader charge is not an oxidation state: in a salt it's usually smaller, and in an alloy it also counts how the atoms share the space.", "Our own script averages the atoms' charges, and gives any maximum of the density on a bond between two like atoms of a non-metal or metalloid to those atoms.", "The values leave out spin–orbit coupling.", "The remaining notes are on the crystal's structure and ground state.", "Few compounds of Pa have been made, so a missing competing phase is likelier than usual.", "Where empty 5f levels set the gap, that in r²SCAN+rVV10 can be far narrower than a hybrid functional's, and we haven't tested it against measurement.", "With spin–orbit coupling a gap in r²SCAN+rVV10 is usually too narrow, so it needn't be nearer the real one than the gap without."], "caution": "The crystal's structure or ground state is in some doubt; see the notes after the results.", "values": {"mean_charges_e": {"Tl": 0.75, "Pa": 2.42, "Br": -0.53}, "mean_basin_volumes_Å3": {"Tl": 33.6, "Pa": 18.9, "Br": 39.8}}, "structure": {"cell": {"a": 7.941, "b": 11.09, "c": 6.864, "beta": 104.37}, "sites": [["Tl", "2a", 0, 0, 0], ["Pa", "2d", 0, 0.5, 0.5], ["Br", "4i", 0.2228, 0, 0.6603], ["Br", "8j", 0.1561, 0.3286, 0.7654]], "relaxed_in": "r²SCAN+rVV10", "starting_structure": "a calculated one from the Alexandria database"}, "ground_state": {"method": "r²SCAN+rVV10", "program": "our DFT code", "energy_above_hull_meV_per_atom": 0, "magnetic_order": "none"}, "notes_on_the_results": {"notes": ["The remaining notes are on the crystal's structure and ground state.", "The crystal's relaxation moved far from the starting structure."]}, "run_times": {"this_property": ["Our DFT code, r²SCAN+rVV10 single point with Bader charges (8 atoms, 144 k-points): 43 s on 4 vCPUs (Intel Xeon)."]}}